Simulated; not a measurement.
{"formula": "Ca11Cu4In9", "space_group": "Cmmm", "property": "orbital make-up of the electronic states", "method": {"name": "r²SCAN, with Löwdin's projections of the states", "program": "our DFT code", "known_error": "In our tests on 61 crystals, our DFT code and VASP agreed within 0.05 eV on a centre and 1 point on a share nine times in ten, but another choice of orbitals often changes a share by 10 to 60% of itself, and typically moves a centre by 0.1 eV, or by 0.3 for an early metal's d and 0.7 for a metal's p."}, "notes": ["Our DFT code projects the states on free atoms' orbitals, made orthogonal by Löwdin's method, and our own script averages over energy, so counts and shares are approximate.", "A shell's centre is the mean energy of the middle 80% of its filled states, over all its element's atoms, and its marks are the means around their 10% and 90% points. Its count includes its share of the bonds, so a formally empty shell has one too.", "Energies are from the Fermi level, and states are counted down to −12 eV, or −17 for In 5s and In 5p. A shell may have gaps between its marks, so its centre is a mean and needn't be a level. Weight in a distant band can pull a mark far out, and the centre too.", "Densities of states are of both spins, and are converged to about 5%, except beside narrow peaks and in dips. Those at the Fermi level are averaged over about 0.1 eV, so beside a steep edge they take in its tail.", "The rest of the states lies in shells that aren't named, such as most elements' outer s, or in no orbital, as between the atoms. Most metals' empty p shells aren't projected on, so their neighbours' counts and shares take in part of that weight.", "The empty d shell of Ca is projected on for the shares, and not for the counts.", "The d shell of Ca is wide enough to take in part of the neighbours' states, so its weight at the Fermi level can be too high.", "These states are calculated without spin–orbit coupling, which would split In 5p."], "values": {"filled_shells": {"Cu 3d": {"electrons_per_atom": 9.8, "centre_eV": -2.96, "lower_mark_eV": -3.2, "upper_mark_eV": -2.7}, "In 5s": {"electrons_per_atom": 1.5, "centre_eV": -5.3, "lower_mark_eV": -7.0, "upper_mark_eV": -2.1}, "In 5p": {"electrons_per_atom": 2.9, "centre_eV": -1.66, "lower_mark_eV": -4.5, "upper_mark_eV": -0.4}}, "states_at_the_fermi_level_per_eV_per_atom": 0.44, "mean_states_per_eV_per_atom_in_ranges_from_the_fermi_level": {"−1.5 to 0 eV": 0.55, "−0.3 to 0 eV": 0.41, "0 to 0.3 eV": 0.44, "0 to 1.5 eV": 0.44}, "shares_at_the_fermi_level_percent": {"Ca 3d": 41, "In 5p": 35, "In 5s": 3, "Cu 3d": 2, "the rest": 19}, "states_at_the_fermi_level_per_eV_per_atom_of_its_element": {"Ca 3d": 0.4, "Cu 3d": 0.045, "In 5s": 0.034, "In 5p": 0.41}}, "structure": {"cell": {"a": 14.882, "b": 22.35, "c": 3.677}, "sites": [["Ca", "2a", 0, 0, 0], ["Ca", "4g", 0.3115, 0, 0], ["Ca", "4i", 0, 0.1623, 0], ["Ca", "4i", 0, 0.3759, 0], ["Ca", "8p", 0.2366, 0.174, 0], ["Cu", "8q", 0.1562, 0.3964, 0.5], ["In", "2c", 0.5, 0, 0.5], ["In", "8q", 0.1017, 0.271, 0.5], ["In", "8q", 0.154, 0.0692, 0.5]], "relaxed_in": "r²SCAN", "starting_structure": "a calculated one from the Alexandria database"}, "ground_state": {"method": "r²SCAN", "program": "our DFT code", "energy_above_hull_meV_per_atom": 39, "magnetic_order": "none"}, "notes_on_the_results": {"notes": ["Within 1.5 eV of the Fermi level the density of states, per eV and atom and averaged over about 0.1 eV, is highest (0.69) at −0.60 eV. Within 1.5 eV of the Fermi level it is lowest (0.37) at +0.55 eV."]}, "run_times": {"this_property": ["Our DFT code, r²SCAN single point with density of states, 2 runs (24 atoms, 90 k-points, 648-point k-mesh for the density of states): 3.3 min each on 16 vCPUs (Intel Xeon).", "Of these, the runs added for the analysis of the shells (methods run: r²SCAN) used 53 vCPU-minutes.", "Of these, the runs added for the analysis of the Fermi level (methods run: r²SCAN) used 53 vCPU-minutes.", "A calculation may also rest on runs that weren't added for it."]}}